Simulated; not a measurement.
{"formula": "ScZr5Ga3", "space_group": "P6_3/mcm", "property": "orbital make-up of the electronic states", "method": {"name": "r²SCAN, with Löwdin's projections of the states", "program": "our DFT code", "known_error": "In our tests on 61 crystals, our DFT code and VASP agreed within 0.05 eV on a centre and 1 point on a share nine times in ten, but another choice of orbitals often changes a share by 10 to 60% of itself, and typically moves a centre by 0.1 eV, or by 0.3 for an early metal's d and 0.7 for a metal's p."}, "notes": ["Our DFT code projects the states on free atoms' orbitals, made orthogonal by Löwdin's method, and our own script averages over energy, so counts and shares are approximate.", "A shell's centre is the mean energy of the middle 80% of its filled states, over all its element's atoms, and its marks are the means around their 10% and 90% points. Its count includes its share of the bonds, so a formally empty shell has one too.", "Energies are from the Fermi level, and states are counted down to −17 eV. A shell may have gaps between its marks, so its centre is a mean and needn't be a level. Weight in a distant band can pull a mark far out, and the centre too.", "Densities of states are of both spins, and are converged to about 5%, except beside narrow peaks and in dips. Those at the Fermi level are averaged over about 0.1 eV, so beside a steep edge they take in its tail.", "The rest of the states lies in shells that aren't named, such as most elements' outer s, or in no orbital, as between the atoms. Most metals' empty p shells aren't projected on, so their neighbours' counts and shares take in part of that weight.", "The d shell of Sc is wide enough to take in part of the neighbours' states, so its weight in the filled states and at the Fermi level can be too high.", "The remaining notes are on the crystal's structure and ground state.", "r²SCAN can give a metal moments that are too large, or that the real one lacks, and can choose the wrong order."], "structure": {"cell": {"a": 8.417, "c": 5.869}, "sites": [["Sc", "2b", 0, 0, 0], ["Zr", "4d", "1/3", "2/3", 0], ["Zr", "6g", 0.3337, 0, 0.25], ["Ga", "6g", 0.6656, 0, 0.25]], "relaxed_in": "r²SCAN", "starting_structure": "a calculated one from the Alexandria database"}, "values": {"filled_shells": {"Sc 3d": {"electrons_per_atom": 1.8, "centre_eV": -1.29, "lower_mark_eV": -4.0, "upper_mark_eV": -0.2}, "Zr 4d": {"electrons_per_atom": 3.1, "centre_eV": -1.44, "lower_mark_eV": -4.3, "upper_mark_eV": -0.2}, "Ga 4s": {"electrons_per_atom": 1.2, "centre_eV": -6.55, "lower_mark_eV": -7.4, "upper_mark_eV": -4.7}, "Ga 4p": {"electrons_per_atom": 2.5, "centre_eV": -2.09, "lower_mark_eV": -3.8, "upper_mark_eV": -0.8}}, "states_at_the_fermi_level_per_eV_per_atom": 0.77, "mean_states_per_eV_per_atom_in_ranges_from_the_fermi_level": {"−1.5 to 0 eV": 0.95, "−0.3 to 0 eV": 0.9, "0 to 0.3 eV": 0.61, "0 to 1.5 eV": 0.68}, "shares_at_the_fermi_level_percent": {"Zr 4d": 77, "Sc 3d": 9, "Ga 4p": 8, "Ga 4s": 1, "the rest": 5}, "states_at_the_fermi_level_per_eV_per_atom_of_its_element": {"Sc 3d": 0.62, "Zr 4d": 1.07, "Ga 4s": 0.021, "Ga 4p": 0.19}}, "ground_state": {"method": "r²SCAN", "program": "our DFT code", "energy_above_hull_meV_per_atom": 43, "magnetic_order": "ferromagnetic"}, "notes_on_the_results": {"notes": ["Within 1.5 eV of the Fermi level the density of states, per eV and atom and averaged over about 0.1 eV, is highest (1.42) at −1.40 eV. It stays above half of that from −2.12 to −1.18 eV, which reaches beyond those 1.5 eV. Within 1.5 eV of the Fermi level it is lowest (0.42) at +0.35 eV."]}, "run_times": {"this_property": ["Our DFT code, r²SCAN single point with density of states (18 atoms, 150 k-points, 891-point k-mesh for the density of states, spin-polarised): 95 s on 16 vCPUs (Intel Xeon)."]}}